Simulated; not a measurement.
{"formula": "Li2AgReCl8", "space_group": "P2/m", "property": "band gap", "method": {"name": "HSE06, without phonons or spin–orbit coupling", "program": "dft", "known_error": "In our one test on a magnet of a 4d or 5d metal HSE06's gap was about 2 eV wider than the measured one, and in 44 magnetic insulators of 3d metals it missed by 0.7 eV on average."}, "notes": ["Whether the gap is direct is judged in the zone of the magnetic cell, which is twice as large as the crystal's primitive cell and folds its bands.", "HSE06 with spin–orbit coupling isn't set up here for magnets.", "Spin–orbit coupling, which is left out, may change this gap.", "The remaining notes are on the crystal's structure and ground state.", "The ground state's two gaps alone don't show whether spin–orbit coupling has inverted the bands.", "The magnetic orders were compared without spin–orbit coupling, which is strong on Re, and can change which is lowest.", "r²SCAN+rVV10 can choose the wrong magnetic order, or give one to a crystal that really has none."], "caution": "The crystal's structure or ground state is in some doubt; see the notes after the results.", "values": {"band_gap_eV": 0.83, "gap_type": "indirect", "least_direct_gap_eV": 0.87, "band_gap_with_spin_orbit_eV": null}, "structure": {"cell": {"a": 5.663, "b": 7.732, "c": 5.968, "beta": 94.55}, "sites": [["Li", "2i", 0, 0.2432, 0], ["Ag", "1g", 0.5, 0, 0.5], ["Re", "1h", 0.5, 0.5, 0.5], ["Cl", "2m", 0.2167, 0, 0.1778], ["Cl", "2n", 0.2345, 0.5, 0.1751], ["Cl", "4o", 0.2789, 0.2834, 0.6588]], "relaxed_in": "r²SCAN+rVV10", "starting_structure": "a calculated one from the Alexandria database"}, "ground_state": {"method": "r²SCAN+rVV10", "program": "dft", "energy_above_hull_meV_per_atom": 26, "band_gap_eV": 0.1, "band_gap_with_spin_orbit_eV": 0.08, "magnetic_order": "antiferromagnetic"}, "notes_on_the_results": {"notes": ["The remaining notes are on the crystal's structure and ground state.", "The crystal's strongest bonds, judged by their lengths, formed layers before its relaxation, and now form a three-dimensional network."]}, "run_times": {"this_property": ["HSE06 single point with band energies, 2 runs (24 atoms, 16 k-points, spin-polarised): 72 s (bands at 7 k-points) and 85 s (bands at 5 k-points) on 16 vCPUs (Intel Xeon).", "HSE06 single point with band energies (24 atoms, 16 k-points, bands at 7 k-points, spin-polarised): 85 s on 32 vCPUs (Intel Xeon).", "PBEsol+U single point, 6 runs (24 atoms, 6 k-points, spin-polarised): 7 to 26 s each on 4 vCPUs (Intel Xeon), summing to 1.7 min.", "PBEsol+U search for the lowest filling of the orbitals (24 atoms, 6 k-points, spin-polarised, light settings): 6 s on 4 vCPUs (Intel Xeon).", "Together these used 94 vCPU-minutes."]}}